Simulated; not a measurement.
{"series": "Substitutes for In, and its vacancy, at the perfect screw dislocation (glide set) in InP", "what_changes": "the defect", "about": "These values are gathered from the members' own records, and the series may have further members that aren't given here. A pair of members is compared in the methods that have both. The methods disagree on it if two put it in opposite orders, each by more than any stated margin, and it's otherwise too close to tell if one is within that margin. Signs are counted likewise. A percentage is null where the mean size is within the margin. Agreement between methods doesn't show that they're right.", "quantities": [{"quantity": "the binding energy at the best place found, with the Fermi level at mid-gap unless a note says otherwise, in eV (positive for attraction)", "methods_and_checks": ["Plane-wave PAW DFT, on periodic arrays of dislocations 1 to 4 nm apart. r²SCAN relaxed the structures, and the other methods are single points. This kind of calculation missed its small check against measurements. In Si, r²SCAN binds neutral O 44% and neutral B 90% more strongly than measured, and neutral Au 53% more weakly, though measurements average over sites. A weaker check of sites, mostly against images of nitride alloys, passed with 9 of 10: in eight cases in GaN, AlN and diamond (four from one experiment) r²SCAN puts the solute on the observed side of the core, as its size alone would, and in GaN it picks the dislocation that gathers more Al, but not the one that gathers more Mg. Binding energies in other hosts, and the charge levels, are unchecked."], "members": [{"member": "vacancy", "note": "Its charge is +1 at the core and +1 in the perfect crystal. Its record lists doubts.", "r²SCAN": 1.55, "HSE06": 1.62, "dielectric-dependent r²SCAN hybrid": 1.65}, {"member": "Be", "note": "Its charge is +1 at the core and −1 in the perfect crystal.", "r²SCAN": 0.53, "HSE06": 0.83, "dielectric-dependent r²SCAN hybrid": 0.68}, {"member": "B", "r²SCAN": 0.53, "HSE06": 0.53, "dielectric-dependent r²SCAN hybrid": 0.61}, {"member": "C", "note": "Its charge is +1 at the core and +1 in the perfect crystal. The guest has left its site and is bonded to In, as when it changes places with a neighbour, but only in the perfect crystal.", "r²SCAN": 1.45, "HSE06": 1.61, "dielectric-dependent r²SCAN hybrid": 1.55}, {"member": "Mg", "note": "Its charge is +1 at the core and −1 in the perfect crystal.", "r²SCAN": 0.24, "HSE06": 0.56, "dielectric-dependent r²SCAN hybrid": 0.36}, {"member": "Al", "r²SCAN": 0.03, "HSE06": 0.04, "dielectric-dependent r²SCAN hybrid": 0.03}, {"member": "Si", "note": "Its charge is +1 at the core and +1 in the perfect crystal.", "r²SCAN": 0.21, "HSE06": 0.23, "dielectric-dependent r²SCAN hybrid": 0.22}, {"member": "P", "note": "Its charge is +2 at the core and +2 in the perfect crystal.", "r²SCAN": 1.4, "HSE06": 1.49, "dielectric-dependent r²SCAN hybrid": 1.49}, {"member": "Ti", "r²SCAN": 0.3, "HSE06": 0.31, "dielectric-dependent r²SCAN hybrid": 0.31}, {"member": "Cr", "note": "Its charge is +1 at the core and 0 in the perfect crystal. Its record lists doubts.", "r²SCAN": 0.39, "HSE06": 0.97, "dielectric-dependent r²SCAN hybrid": 0.67}, {"member": "Mn", "note": "Its charge is +1 at the core and −1 in the perfect crystal.", "r²SCAN": 0.23, "HSE06": 0.57, "dielectric-dependent r²SCAN hybrid": 0.36}, {"member": "Fe", "note": "Its charge is +1 at the core and −1 in the perfect crystal.", "r²SCAN": 0.42, "HSE06": 0.7, "dielectric-dependent r²SCAN hybrid": 0.55}, {"member": "Ni", "note": "Its charge is 0 at the core and −1 in the perfect crystal.", "r²SCAN": 0.58, "HSE06": 0.79, "dielectric-dependent r²SCAN hybrid": 0.58}, {"member": "Cu", "note": "Its charge is 0 at the core and −2 in the perfect crystal.", "r²SCAN": 1.3, "HSE06": 1.71, "dielectric-dependent r²SCAN hybrid": 1.5}, {"member": "Ga", "r²SCAN": 0.03, "HSE06": 0.03, "dielectric-dependent r²SCAN hybrid": 0.03}, {"member": "Ge", "note": "Its charge is +1 at the core and +1 in the perfect crystal.", "r²SCAN": 0.31, "HSE06": 0.31, "dielectric-dependent r²SCAN hybrid": 0.33}, {"member": "As", "note": "Its charge is +2 at the core and +1 in the perfect crystal.", "r²SCAN": 1.36, "HSE06": 1.56, "dielectric-dependent r²SCAN hybrid": 1.48}, {"member": "Cd", "note": "Its charge is +1 at the core and −1 in the perfect crystal.", "r²SCAN": 0.47, "HSE06": 0.78, "dielectric-dependent r²SCAN hybrid": 0.58}, {"member": "Sn", "note": "Its charge is +1 at the core and +1 in the perfect crystal.", "r²SCAN": 0.37, "HSE06": 0.37, "dielectric-dependent r²SCAN hybrid": 0.38}, {"member": "Au", "note": "Its charge is 0 at the core and −1 in the perfect crystal.", "r²SCAN": 1.43, "HSE06": 1.76, "dielectric-dependent r²SCAN hybrid": 1.61}], "agreement": {"margin": 0.03, "all methods": {"on_each_member's_sign": {"agree": 18, "disagree": 0, "too_close_to_tell": 2}, "on_each_pair's_order": {"agree": 154, "disagree": 20, "too_close_to_tell": 16}}, "HSE06 against r²SCAN": {"on_each_member's_sign": {"agree": 18, "disagree": 0, "too_close_to_tell": 2}, "on_each_pair's_order": {"agree": 157, "disagree": 20, "too_close_to_tell": 13}, "mean_difference": 0.182, "mean_absolute_difference_as_percent_of_the_mean_size": 27.7, "mean_absolute_difference_in_changes_between_members_as_percent_of_their_mean_size": 33.2}, "dielectric-dependent r²SCAN hybrid against r²SCAN": {"on_each_member's_sign": {"agree": 18, "disagree": 0, "too_close_to_tell": 2}, "on_each_pair's_order": {"agree": 161, "disagree": 6, "too_close_to_tell": 23}, "mean_difference": 0.092, "mean_absolute_difference_as_percent_of_the_mean_size": 14.0, "mean_absolute_difference_in_changes_between_members_as_percent_of_their_mean_size": 15.0}}}]}